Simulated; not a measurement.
{"formula": "InBrCl4", "space_group": "C2/c", "property": "electric field gradients and quadrupole couplings", "method": {"name": "r²SCAN+rVV10", "program": "dft", "known_error": "In our tests on 74 crystals, 83 quadrupole couplings of various elements lay typically 10% from the measured ones, and within 25% four times in five, though small ones can be far off."}, "notes": ["The gradients are for atoms at rest. Vzz is the tensor's principal value of largest size. A coupling is the size of eQVzz/h, for the isotope's tabulated quadrupole moment Q (Stone, IAEA, INDC(NDS)-0833, 2021). A site's number counts its element's sites in the structure's order.", "Spin–orbit coupling is left out, which can move the gradients at and beside In. In our tests it moved some heavy elements' by next to nothing, and Bi's in Bi₂Se₃ by over half.", "The remaining notes are on the crystal's structure and ground state.", "The gap of a halide in r²SCAN+rVV10 is typically 25 to 35% too narrow, by our tests."], "caution": "Some of these results are doubtful; see the notes after them.", "structure": {"cell": {"a": 7.192, "b": 16.992, "c": 6.362, "beta": 97.05}, "sites": [["In", "4e", 0, 0.0538, 0.25], ["Br", "4e", 0, 0.6583, 0.25], ["Cl", "8f", 0.1798, 0.1629, 0.0935], ["Cl", "8f", 0.2072, 0.048, 0.5988]], "relaxed_in": "r²SCAN+rVV10", "starting_structure": "a calculated one from the Alexandria database"}, "values": {"sites": {"In": {"Vzz_1e21_V_per_m2": -1.97, "asymmetry": 0.3, "isotope": "115In", "quadrupole_coupling_size_MHz": 36.8, "highest_NQR_line_MHz": 6.08}, "Br": {"Vzz_1e21_V_per_m2": 131, "asymmetry": 0.01, "isotope": "79Br", "quadrupole_coupling_size_MHz": 977, "highest_NQR_line_MHz": 489}, "Cl1": {"Vzz_1e21_V_per_m2": 20.0, "asymmetry": 0.93, "Vzz_axis": "towards a neighbouring Br", "isotope": "35Cl", "quadrupole_coupling_size_MHz": 39.5, "highest_NQR_line_MHz": 22.4}, "Cl2": {"Vzz_1e21_V_per_m2": -13.0, "asymmetry": 0.42, "Vzz_axis": "at 90° to its shortest bond (to In)", "isotope": "35Cl", "quadrupole_coupling_size_MHz": 25.7, "highest_NQR_line_MHz": 13.2}}}, "ground_state": {"method": "r²SCAN+rVV10", "program": "dft", "energy_above_hull_meV_per_atom": 52, "magnetic_order": "none"}, "notes_on_the_results": {"notes": ["By Löwdin's projections, Cl1's p orbital along the axis of Vzz holds 1.51 electrons, and the two across it 1.87 each on average; Cl2's p orbital along the axis of Vzz holds 1.94 electrons, and the two across it 1.72 each on average. These counts move charge from anions to cations, so they compare only between sites with like neighbours, and to about 0.03 electron. In our tests such counts followed large changes of a gradient, but not always those of about 10%.", "Where the asymmetry is near 1, Vzz's sign and axis say little."]}, "run_times": {"this_property": ["r²SCAN+rVV10 single point with electric field gradients (12 atoms, 120 k-points): 12 s on 16 vCPUs (Intel Xeon).", "r²SCAN+rVV10 single point (12 atoms, 120 k-points): 9 s on 16 vCPUs (AMD EPYC).", "Together these used 5.6 vCPU-minutes."]}}